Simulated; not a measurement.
{"material": "amorphous Mg₀.₈Si₀.₂O₀.₈₇N₀.₂₂ on 4H-SiC", "family": "amorphous insulators on GaN and silicon carbide", "design": {"channel": "4H-SiC", "host": "Mg", "guest": "Si", "share": 0.2, "nitrogen": 0.2}, "what": "one periodic stack of amorphous Mg₀.₈Si₀.₂O₀.₈₇N₀.₂₂ and 4H-SiC(0001), with two interfaces", "formula": "Mg48C120H24N16O60Si132", "method": "Quenched from the melt with the learned potential PET-MAD, and partly relaxed in r²SCAN with the channel's inner planes held. The barriers use this stack's line-up, HSE06 edges for the channel, and dielectric-dependent PBE0 edges for the vibrating glass. The channel is two mirrored halves, whose backs are capped with hydrogen and face each other across a gap.", "check_against_measurements": {"summary": "Barriers for holes were compared with 18 photoemission values from three groups, mostly of simple oxides on GaN. A change of insulator within one group's values was 0.63 eV off, against 1.03 eV for predicting no change, but among the metal oxides alone it was hardly better than predicting no change. Barriers for electrons failed the same check (1.6 eV off, no better than no change), and oxynitrides, the interface's own dipole and the other properties are unchecked.", "properties": {"barrier for holes": {"bar": "missed, with an error in a change of 0.63 eV, where 0.5 was allowed and predicting no change gives 1.03", "least_change_taken_as_resolved": "0.65 eV"}}, "failed": {"barrier for electrons": "an error in a change of 1.63 eV, against a bar of 0.50 and 1.60 for predicting no change"}}, "known_limit": "Against 12 measured cases on GaN and SiC, ten of this method's conduction edges were within about 0.8 eV, as often high as low. MgO's was about 3 eV too low, and that of an oxide of Al and Ti 1.5 eV too high. So a change in the barrier for electrons between insulators was no better than predicting none.", "caveats": ["By our own rule, a cell is partly crystallised if its cations' strongest Bragg peak is over half a perfect crystal's. Glassy ones have 0.15 to 0.4 of it, and some lie between.", "The hybrid's gaps of these glasses can miss those of real films by about 2 eV either way. Silica's is 9.9 eV against a measured 8.9 (Afanas'ev and Stesmans, 2000), and MgO's barriers on GaN are 2.3 eV for holes and 0.1 for electrons, against a measured 1.2 and 2.8 (Supardan and colleagues, 2019)."], "why_null": "On GaN, this method put the conduction edge about 3 eV too low for MgO, and 1.5 eV too high for an oxide of Al and Ti, so it gives no barrier for electrons for insulators like those.", "quench_ps": 13.8, "partly_crystallised": false, "strongest_bragg_peak_of_the_cations": 0.302, "barriers_ev": {"electrons": null, "holes": 0.796}, "r2scan_gap_at_one_k_point_ev": 1.017, "largest_force_left_ev_angstrom": 0.073, "structure_from_learned_potential": {"lattice_angstrom": [[9.228, 5.328, 0.0], [-9.228, 5.328, 0.0], [0.0, 0.0, 46.427]], "sites_fractional": [["Si", 0.001, 0.5032, 0.5912], ["Si", 0.1625, 0.8348, 0.5927], ["Si", 0.999, 0.0006, 0.5902], ["Si", 0.1639, 0.3341, 0.5907], ["Si", 0.331, 0.6688, 0.5909], ["Si", 0.3311, 0.165, 0.5907], ["Si", 0.497, 0.4979, 0.5892], ["Si", 0.6643, 0.8348, 0.5911], ["Si", 0.4969, 0.9988, 0.591], ["Si", 0.6667, 0.3348, 0.5902], ["Si", 0.8327, 0.6702, 0.5911], ["Si", 0.8331, 0.1699, 0.5904], ["C", 0.1658, 0.6684, 0.5771], ["C", 0.3321, 0.0002, 0.577], ["C", 0.1665, 0.1687, 0.577], ["C", 0.3305, 0.5009, 0.5768], ["C", 0.4984, 0.8338, 0.5769], ["C", 0.4986, 0.3318, 0.5764], ["C", 0.6647, 0.6682, 0.577], ["C", 0.8308, 0.0014, 0.5772], ["C", 0.6651, 0.1664, 0.577], ["C", 0.8335, 0.5024, 0.5772], ["C", 0.9975, 0.8345, 0.5766], ["C", 0.9988, 0.3349, 0.5767], ["Si", 0.1664, 0.6671, 0.5366], ["Si", 0.3331, 0.9998, 0.5365], ["Si", 0.1663, 0.1664, 0.5362], ["Si", 0.3325, 0.5002, 0.5362], ["Si", 0.4995, 0.8333, 0.5363], ["Si", 0.4997, 0.3327, 0.536], ["Si", 0.6666, 0.6673, 0.5363], ["Si", 0.8332, 0.9999, 0.5363], ["Si", 0.6662, 0.1665, 0.5363], ["Si", 0.8337, 0.5007, 0.5364], ["Si", 0.9997, 0.8337, 0.5364], ["Si", 0.9999, 0.3338, 0.5362], ["C", 0.1667, 0.5, 0.5226], ["C", 0.3333, 0.8333, 0.5226], ["C", 0.1667, 1.0, 0.5226], ["C", 0.3333, 0.3333, 0.5226], ["C", 0.5, 0.6667, 0.5226], ["C", 0.5, 0.1667, 0.5226], ["C", 0.6667, 0.5, 0.5226], ["C", 0.8333, 0.8333, 0.5226], ["C", 0.6667, 1.0, 0.5226], ["C", 0.8333, 0.3333, 0.5226], ["C", 0.0, 0.6667, 0.5226], ["C", 0.0, 0.1667, 0.5226], ["Si", 0.1667, 0.5, 0.4818], ["Si", 0.3333, 0.8333, 0.4818], ["Si", 0.1667, 1.0, 0.4818], ["Si", 0.3333, 0.3333, 0.4818], ["Si", 0.5, 0.6667, 0.4818], ["Si", 0.5, 0.1667, 0.4818], ["Si", 0.6667, 0.5, 0.4818], ["Si", 0.8333, 0.8333, 0.4818], ["Si", 0.6667, 1.0, 0.4818], ["Si", 0.8333, 0.3333, 0.4818], ["Si", 0.0, 0.6667, 0.4818], ["Si", 0.0, 0.1667, 0.4818], ["C", 0.1667, 0.6667, 0.4682], ["C", 0.3333, 0.0, 0.4682], ["C", 0.1667, 0.1667, 0.4682], ["C", 0.3333, 0.5, 0.4682], ["C", 0.5, 0.8333, 0.4682], ["C", 0.5, 0.3333, 0.4682], ["C", 0.6667, 0.6667, 0.4682], ["C", 0.8333, 0.0, 0.4682], ["C", 0.6667, 0.1667, 0.4682], ["C", 0.8333, 0.5, 0.4682], ["C", 0.0, 0.8333, 0.4682], ["C", 0.0, 0.3333, 0.4682], ["Si", 0.1667, 0.6667, 0.4276], ["Si", 0.3333, 0.0, 0.4276], ["Si", 0.1667, 0.1667, 0.4276], ["Si", 0.3333, 0.5, 0.4276], ["Si", 0.5, 0.8333, 0.4276], ["Si", 0.5, 0.3333, 0.4276], ["Si", 0.6667, 0.6667, 0.4276], ["Si", 0.8333, 0.0, 0.4276], ["Si", 0.6667, 0.1667, 0.4276], ["Si", 0.8333, 0.5, 0.4276], ["Si", 0.0, 0.8333, 0.4276], ["Si", 0.0, 0.3333, 0.4276], ["C", 1.0, 0.5, 0.4141], ["C", 0.1667, 0.8333, 0.4141], ["C", 0.0, 0.0, 0.4141], ["C", 0.1667, 0.3333, 0.4141], ["C", 0.3333, 0.6667, 0.4141], ["C", 0.3333, 0.1667, 0.4141], ["C", 0.5, 0.5, 0.4141], ["C", 0.6667, 0.8333, 0.4141], ["C", 0.5, 1.0, 0.4141], ["C", 0.6667, 0.3333, 0.4141], ["C", 0.8333, 0.6667, 0.4141], ["C", 0.8333, 0.1667, 0.4141], ["Si", 1.0, 0.5, 0.3733], ["Si", 0.1667, 0.8333, 0.3733], ["Si", 0.0, 0.0, 0.3733], ["Si", 0.1667, 0.3333, 0.3733], ["Si", 0.3333, 0.6667, 0.3733], ["Si", 0.3333, 0.1667, 0.3733], ["Si", 0.5, 0.5, 0.3733], ["Si", 0.6667, 0.8333, 0.3733], ["Si", 0.5, 1.0, 0.3733], ["Si", 0.6667, 0.3333, 0.3733], ["Si", 0.8333, 0.6667, 0.3733], ["Si", 0.8333, 0.1667, 0.3733], ["C", 0.1667, 0.6667, 0.3597], ["C", 0.3333, 0.0, 0.3597], ["C", 0.1667, 0.1667, 0.3597], ["C", 0.3333, 0.5, 0.3597], ["C", 0.5, 0.8333, 0.3597], ["C", 0.5, 0.3333, 0.3597], ["C", 0.6667, 0.6667, 0.3597], ["C", 0.8333, 0.0, 0.3597], ["C", 0.6667, 0.1667, 0.3597], ["C", 0.8333, 0.5, 0.3597], ["C", 0.0, 0.8333, 0.3597], ["C", 0.0, 0.3333, 0.3597], ["H", 0.1667, 0.6667, 0.3367], ["H", 0.3333, 0.0, 0.3367], ["H", 0.1667, 0.1667, 0.3367], ["H", 0.3333, 0.5, 0.3367], ["H", 0.5, 0.8333, 0.3367], ["H", 0.5, 0.3333, 0.3367], ["H", 0.6667, 0.6667, 0.3367], ["H", 0.8333, 0.0, 0.3367], ["H", 0.6667, 0.1667, 0.3367], ["H", 0.8333, 0.5, 0.3367], ["H", 0.0, 0.8333, 0.3367], ["H", 0.0, 0.3333, 0.3367], ["Si", 0.9998, 0.5007, 0.0008], ["Si", 0.1671, 0.838, 0.0017], ["Si", 0.9988, 0.9977, 0.9983], ["Si", 0.1688, 0.3378, 1.0], ["Si", 0.3352, 0.6722, 0.0007], ["Si", 0.3415, 0.1723, 0.9979], ["Si", 0.5009, 0.5042, 0.9987], ["Si", 0.6701, 0.8393, 0.0005], ["Si", 0.5008, 0.0015, 0.0018], ["Si", 0.6686, 0.335, 0.0022], ["Si", 0.8342, 0.6645, 0.9983], ["Si", 0.836, 0.1678, 0.0002], ["C", 0.166, 0.6684, 0.0136], ["C", 0.3354, 0.0048, 0.014], ["C", 0.1712, 0.1695, 0.0116], ["C", 0.3347, 0.5038, 0.0132], ["C", 0.5017, 0.8362, 0.0144], ["C", 0.5027, 0.3378, 0.0129], ["C", 0.6687, 0.6692, 0.0123], ["C", 0.8358, 0.0031, 0.014], ["C", 0.6683, 0.1679, 0.0137], ["C", 0.8344, 0.5001, 0.0139], ["C", 0.9988, 0.832, 0.0133], ["C", 0.0016, 0.3353, 0.0135], ["Si", 0.1662, 0.6667, 0.0545], ["Si", 0.3334, 0.0013, 0.0546], ["Si", 0.1678, 0.167, 0.0533], ["Si", 0.3337, 0.5007, 0.0541], ["Si", 0.5004, 0.8337, 0.0547], ["Si", 0.4999, 0.3341, 0.0541], ["Si", 0.6672, 0.6672, 0.0536], ["Si", 0.834, 0.0004, 0.0543], ["Si", 0.667, 0.1665, 0.0547], ["Si", 0.8335, 0.5004, 0.0546], ["Si", 0.9993, 0.833, 0.054], ["Si", 0.0004, 0.3334, 0.0544], ["C", 0.1667, 0.5, 0.0677], ["C", 0.3333, 0.8333, 0.0677], ["C", 0.1667, 1.0, 0.0677], ["C", 0.3333, 0.3333, 0.0677], ["C", 0.5, 0.6667, 0.0677], ["C", 0.5, 0.1667, 0.0677], ["C", 0.6667, 0.5, 0.0677], ["C", 0.8333, 0.8333, 0.0677], ["C", 0.6667, 1.0, 0.0677], ["C", 0.8333, 0.3333, 0.0677], ["C", 0.0, 0.6667, 0.0677], ["C", 0.0, 0.1667, 0.0677], ["Si", 0.1667, 0.5, 0.1085], ["Si", 0.3333, 0.8333, 0.1085], ["Si", 0.1667, 1.0, 0.1085], ["Si", 0.3333, 0.3333, 0.1085], ["Si", 0.5, 0.6667, 0.1085], ["Si", 0.5, 0.1667, 0.1085], ["Si", 0.6667, 0.5, 0.1085], ["Si", 0.8333, 0.8333, 0.1085], ["Si", 0.6667, 1.0, 0.1085], ["Si", 0.8333, 0.3333, 0.1085], ["Si", 0.0, 0.6667, 0.1085], ["Si", 0.0, 0.1667, 0.1085], ["C", 0.1667, 0.6667, 0.122], ["C", 0.3333, 0.0, 0.122], ["C", 0.1667, 0.1667, 0.122], ["C", 0.3333, 0.5, 0.122], ["C", 0.5, 0.8333, 0.122], ["C", 0.5, 0.3333, 0.122], ["C", 0.6667, 0.6667, 0.122], ["C", 0.8333, 0.0, 0.122], ["C", 0.6667, 0.1667, 0.122], ["C", 0.8333, 0.5, 0.122], ["C", 0.0, 0.8333, 0.122], ["C", 0.0, 0.3333, 0.122], ["Si", 0.1667, 0.6667, 0.1627], ["Si", 0.3333, 0.0, 0.1627], ["Si", 0.1667, 0.1667, 0.1627], ["Si", 0.3333, 0.5, 0.1627], ["Si", 0.5, 0.8333, 0.1627], ["Si", 0.5, 0.3333, 0.1627], ["Si", 0.6667, 0.6667, 0.1627], ["Si", 0.8333, 0.0, 0.1627], ["Si", 0.6667, 0.1667, 0.1627], ["Si", 0.8333, 0.5, 0.1627], ["Si", 0.0, 0.8333, 0.1627], ["Si", 0.0, 0.3333, 0.1627], ["C", 1.0, 0.5, 0.1761], ["C", 0.1667, 0.8333, 0.1761], ["C", 0.0, 0.0, 0.1761], ["C", 0.1667, 0.3333, 0.1761], ["C", 0.3333, 0.6667, 0.1761], ["C", 0.3333, 0.1667, 0.1761], ["C", 0.5, 0.5, 0.1761], ["C", 0.6667, 0.8333, 0.1761], ["C", 0.5, 1.0, 0.1761], ["C", 0.6667, 0.3333, 0.1761], ["C", 0.8333, 0.6667, 0.1761], ["C", 0.8333, 0.1667, 0.1761], ["Si", 1.0, 0.5, 0.2169], ["Si", 0.1667, 0.8333, 0.2169], ["Si", 0.0, 0.0, 0.2169], ["Si", 0.1667, 0.3333, 0.2169], ["Si", 0.3333, 0.6667, 0.2169], ["Si", 0.3333, 0.1667, 0.2169], ["Si", 0.5, 0.5, 0.2169], ["Si", 0.6667, 0.8333, 0.2169], ["Si", 0.5, 1.0, 0.2169], ["Si", 0.6667, 0.3333, 0.2169], ["Si", 0.8333, 0.6667, 0.2169], ["Si", 0.8333, 0.1667, 0.2169], ["C", 0.1667, 0.6667, 0.2305], ["C", 0.3333, 0.0, 0.2305], ["C", 0.1667, 0.1667, 0.2305], ["C", 0.3333, 0.5, 0.2305], ["C", 0.5, 0.8333, 0.2305], ["C", 0.5, 0.3333, 0.2305], ["C", 0.6667, 0.6667, 0.2305], ["C", 0.8333, 0.0, 0.2305], ["C", 0.6667, 0.1667, 0.2305], ["C", 0.8333, 0.5, 0.2305], ["C", 0.0, 0.8333, 0.2305], ["C", 0.0, 0.3333, 0.2305], ["H", 0.1667, 0.6667, 0.2536], ["H", 0.3333, 0.0, 0.2536], ["H", 0.1667, 0.1667, 0.2536], ["H", 0.3333, 0.5, 0.2536], ["H", 0.5, 0.8333, 0.2536], ["H", 0.5, 0.3333, 0.2536], ["H", 0.6667, 0.6667, 0.2536], ["H", 0.8333, 0.0, 0.2536], ["H", 0.6667, 0.1667, 0.2536], ["H", 0.8333, 0.5, 0.2536], ["H", 0.0, 0.8333, 0.2536], ["H", 0.0, 0.3333, 0.2536], ["O", 0.0778, 0.3876, 0.7328], ["O", 0.8362, 0.0144, 0.6759], ["O", 0.6681, 0.7541, 0.914], ["O", 0.4505, 0.9123, 0.7176], ["Si", 0.0556, 0.6855, 0.7737], ["N", 0.1555, 0.836, 0.6279], ["Mg", 0.3055, 0.1474, 0.8516], ["O", 0.3115, 0.6466, 0.8232], ["O", 0.4702, 0.0496, 0.7744], ["O", 0.6643, 0.8471, 0.9652], ["O", 0.8769, 0.6409, 0.7773], ["Mg", 0.887, 0.1973, 0.8445], ["O", 0.6677, 0.3339, 0.6254], ["Si", 0.5597, 0.4777, 0.846], ["Si", 0.4771, 0.0551, 0.6996], ["O", 0.9857, 0.3278, 0.6782], ["O", 0.9876, 0.8518, 0.6737], ["Si", 0.0478, 0.0754, 0.8953], ["Si", 0.486, 0.5432, 0.7496], ["Mg", 0.3427, 0.3504, 0.7946], ["O", 0.1517, 0.1681, 0.6749], ["Mg", 0.1692, 0.3359, 0.6992], ["O", 0.1159, 0.1513, 0.8646], ["O", 0.1608, 0.3327, 0.626], ["O", 0.8271, 0.671, 0.626], ["N", 0.0505, 0.5711, 0.8024], ["O", 0.5889, 0.1685, 0.9176], ["N", 0.3317, 0.3814, 0.7376], ["O", 0.1921, 0.8536, 0.9657], ["Mg", 0.181, 0.515, 0.9409], ["Mg", 0.6029, 0.1146, 0.8131], ["O", 0.8837, 0.1354, 0.8039], ["Mg", 0.9955, 0.1765, 0.6511], ["O", 0.5177, 0.8675, 0.8774], ["Mg", 0.83, 0.4706, 0.8047], ["Mg", 0.306, 0.8259, 0.6505], ["O", 0.8377, 0.4642, 0.9158], ["Mg", 0.6436, 0.2317, 0.7523], ["Si", 0.3311, 0.8417, 0.9519], ["O", 0.6949, 0.5072, 0.8262], ["Mg", 0.8061, 0.1515, 0.7021], ["Mg", 0.679, 0.0164, 0.9436], ["O", 0.7781, 0.9581, 0.8449], ["O", 0.6372, 0.6577, 0.6706], ["Mg", 0.2905, 0.1716, 0.7372], ["O", 0.3351, 0.6721, 0.6267], ["Mg", 0.2645, 0.7275, 0.7184], ["N", 0.3737, 0.6356, 0.7468], ["Mg", 0.3274, 0.35, 0.9384], ["O", 0.5072, 0.3494, 0.6726], ["Mg", 0.1758, 0.8683, 0.8899], ["O", 0.1631, 0.3471, 0.964], ["Mg", 0.5621, 0.9435, 0.7549], ["O", 0.581, 0.4306, 0.8788], ["Si", 0.5216, 0.1727, 0.9486], ["O", 0.559, 0.6299, 0.8519], ["Mg", 0.9988, 0.9978, 0.699], ["Si", 0.1502, 0.495, 0.8135], ["O", 0.3459, 0.0046, 0.6756], ["O", 0.1607, 0.1858, 0.9196], ["O", 0.6254, 0.5764, 0.7296], ["Si", 0.839, 0.4962, 0.9487], ["N", 0.3242, 0.5184, 0.9073], ["Mg", 0.4974, 0.5069, 0.6946], ["O", 0.499, 0.9964, 0.6265], ["Mg", 0.6696, 0.5089, 0.649], ["O", 0.8523, 0.8759, 0.7949], ["Mg", 0.9832, 0.4906, 0.7071], ["Mg", 0.5251, 0.7896, 0.8396], ["Si", 0.7765, 0.962, 0.8089], ["O", 0.3241, 0.4855, 0.6735], ["O", 0.7843, 0.3977, 0.7294], ["Mg", 0.5081, 0.6772, 0.9439], ["Mg", 0.8389, 0.3468, 0.6501], ["O", 0.3303, 0.1667, 0.626], ["Mg", 0.6568, 0.3444, 0.6967], ["N", 0.9917, 0.9868, 0.9627], ["O", 0.0849, 0.3912, 0.8427], ["N", 0.4941, 0.0034, 0.9632], ["O", 0.4913, 0.4893, 0.6239], ["Mg", 0.487, 0.6448, 0.6461], ["O", 0.7427, 0.2819, 0.7899], ["Mg", 0.6759, 0.0163, 0.6494], ["Mg", 0.807, 0.8216, 0.6559], ["Mg", 0.1714, 0.9984, 0.6543], ["O", 0.3312, 0.0629, 0.8849], ["O", 0.6741, 0.3279, 0.9647], ["N", 0.8305, 0.6381, 0.9618], ["Mg", 0.7271, 0.6637, 0.7966], ["O", 0.485, 0.5029, 0.9635], ["Si", 0.227, 0.4551, 0.7519], ["Mg", 0.3195, 0.7058, 0.8877], ["O", 0.0297, 0.9168, 0.9044], ["Mg", 0.719, 0.9011, 0.8838], ["O", 0.8913, 0.0668, 0.9045], ["O", 0.6592, 0.8397, 0.6266], ["Mg", 0.5036, 0.0461, 0.8792], ["N", 0.0688, 0.6655, 0.7385], ["O", 0.6939, 0.1951, 0.8571], ["O", 0.0033, 0.4991, 0.6263], ["Mg", 0.2278, 0.3765, 0.8679], ["O", 0.7463, 0.1143, 0.7427], ["N", 0.3721, 0.1822, 0.9595], ["Mg", 0.843, 0.8121, 0.9387], ["O", 0.281, 0.1449, 0.7828], ["O", 0.079, 0.0436, 0.7367], ["O", 0.3883, 0.3526, 0.8379], ["Mg", 0.5372, 0.5818, 0.8932], ["Mg", 0.701, 0.3394, 0.8872], ["O", 0.178, 0.73, 0.8662], ["O", 0.8341, 0.1738, 0.6259], ["O", 0.9843, 0.4934, 0.9641], ["Mg", 0.9992, 0.1634, 0.9458], ["Mg", 0.8299, 0.5961, 0.7355], ["O", 0.383, 0.0493, 0.8253], ["Mg", 0.1906, 0.757, 0.8264], ["O", 0.8365, 0.1686, 0.9647], ["N", 0.1806, 0.4032, 0.7871], ["N", 0.5199, 0.5502, 0.785], ["Mg", 0.3277, 0.3246, 0.65], ["O", 0.1719, 0.6602, 0.6789], ["Si", 0.324, 0.0201, 0.7914], ["N", 0.1646, 0.8589, 0.7896], ["O", 0.4753, 0.1751, 0.7226], ["N", 0.5969, 0.8941, 0.8], ["Mg", 0.4353, 0.6832, 0.7888], ["Mg", 0.9949, 0.6834, 0.6554], ["Mg", 0.1716, 0.0204, 0.9419], ["Mg", 0.0438, 0.9649, 0.7749], ["O", 0.2968, 0.8278, 0.9185], ["N", 0.6358, 0.1461, 0.6797], ["Mg", 0.9027, 0.2528, 0.7695], ["Mg", 0.1663, 0.508, 0.6524], ["O", 0.8322, 0.4989, 0.6744], ["Mg", 0.499, 0.1745, 0.6483], ["N", 0.3354, 0.6928, 0.9637]]}, "structure_after_r2scan": {"lattice_angstrom": [[9.228, 5.328, 0.0], [-9.228, 5.328, 0.0], [0.0, 0.0, 46.427]], "sites_fractional": [["Si", 0.0003, 0.5017, 0.5913], ["Si", 0.1647, 0.8333, 0.5927], ["Si", 0.999, 0.9971, 0.5824], ["Si", 0.1626, 0.3332, 0.5907], ["Si", 0.3305, 0.6665, 0.5908], ["Si", 0.3328, 0.1628, 0.5906], ["Si", 0.496, 0.4955, 0.5893], ["Si", 0.662, 0.8302, 0.5912], ["Si", 0.4972, 0.9971, 0.5909], ["Si", 0.6662, 0.3328, 0.5902], ["Si", 0.8293, 0.6654, 0.5913], ["Si", 0.8333, 0.1701, 0.5905], ["C", 0.1655, 0.6669, 0.5772], ["C", 0.3321, 0.9985, 0.5769], ["C", 0.1663, 0.1666, 0.577], ["C", 0.3298, 0.4985, 0.5769], ["C", 0.4984, 0.8319, 0.577], ["C", 0.4981, 0.3303, 0.5764], ["C", 0.6638, 0.6658, 0.577], ["C", 0.8311, 0.9995, 0.5777], ["C", 0.6653, 0.1649, 0.577], ["C", 0.833, 0.5008, 0.5773], ["C", 0.9967, 0.83, 0.5764], ["C", 0.9983, 0.3335, 0.5767], ["Si", 0.1668, 0.6668, 0.5367], ["Si", 0.3337, 0.9995, 0.5366], ["Si", 0.1675, 0.1672, 0.5354], ["Si", 0.3322, 0.5002, 0.5363], ["Si", 0.499, 0.8324, 0.5364], ["Si", 0.5, 0.3323, 0.5361], ["Si", 0.6658, 0.6662, 0.5364], ["Si", 0.8322, 0.9996, 0.5355], ["Si", 0.6663, 0.1667, 0.5364], ["Si", 0.8332, 0.5001, 0.5366], ["Si", 0.9995, 0.8318, 0.5355], ["Si", 0.9998, 0.3342, 0.5363], ["C", 0.1667, 0.5, 0.5226], ["C", 0.3333, 0.8333, 0.5226], ["C", 0.1667, 1.0, 0.5226], ["C", 0.3333, 0.3333, 0.5226], ["C", 0.5, 0.6667, 0.5226], ["C", 0.5, 0.1667, 0.5226], ["C", 0.6667, 0.5, 0.5226], ["C", 0.8333, 0.8333, 0.5226], ["C", 0.6667, 1.0, 0.5226], ["C", 0.8333, 0.3333, 0.5226], ["C", 0.0, 0.6667, 0.5226], ["C", 0.0, 0.1667, 0.5226], ["Si", 0.1667, 0.5, 0.4818], ["Si", 0.3333, 0.8333, 0.4818], ["Si", 0.1667, 1.0, 0.4818], ["Si", 0.3333, 0.3333, 0.4818], ["Si", 0.5, 0.6667, 0.4818], ["Si", 0.5, 0.1667, 0.4818], ["Si", 0.6667, 0.5, 0.4818], ["Si", 0.8333, 0.8333, 0.4818], ["Si", 0.6667, 1.0, 0.4818], ["Si", 0.8333, 0.3333, 0.4818], ["Si", 0.0, 0.6667, 0.4818], ["Si", 0.0, 0.1667, 0.4818], ["C", 0.1667, 0.6667, 0.4682], ["C", 0.3333, 0.0, 0.4682], ["C", 0.1667, 0.1667, 0.4682], ["C", 0.3333, 0.5, 0.4682], ["C", 0.5, 0.8333, 0.4682], ["C", 0.5, 0.3333, 0.4682], ["C", 0.6667, 0.6667, 0.4682], ["C", 0.8333, 0.0, 0.4682], ["C", 0.6667, 0.1667, 0.4682], ["C", 0.8333, 0.5, 0.4682], ["C", 0.0, 0.8333, 0.4682], ["C", 0.0, 0.3333, 0.4682], ["Si", 0.1667, 0.6667, 0.4276], ["Si", 0.3333, 0.0, 0.4276], ["Si", 0.1667, 0.1667, 0.4276], ["Si", 0.3333, 0.5, 0.4276], ["Si", 0.5, 0.8333, 0.4276], ["Si", 0.5, 0.3333, 0.4276], ["Si", 0.6667, 0.6667, 0.4276], ["Si", 0.8333, 0.0, 0.4276], ["Si", 0.6667, 0.1667, 0.4276], ["Si", 0.8333, 0.5, 0.4276], ["Si", 0.0, 0.8333, 0.4276], ["Si", 0.0, 0.3333, 0.4276], ["C", 1.0, 0.5, 0.4141], ["C", 0.1667, 0.8333, 0.4141], ["C", 0.0, 0.0, 0.4141], ["C", 0.1667, 0.3333, 0.4141], ["C", 0.3333, 0.6667, 0.4141], ["C", 0.3333, 0.1667, 0.4141], ["C", 0.5, 0.5, 0.4141], ["C", 0.6667, 0.8333, 0.4141], ["C", 0.5, 1.0, 0.4141], ["C", 0.6667, 0.3333, 0.4141], ["C", 0.8333, 0.6667, 0.4141], ["C", 0.8333, 0.1667, 0.4141], ["Si", 1.0, 0.5, 0.3733], ["Si", 0.1667, 0.8333, 0.3733], ["Si", 0.0, 0.0, 0.3733], ["Si", 0.1667, 0.3333, 0.3733], ["Si", 0.3333, 0.6667, 0.3733], ["Si", 0.3333, 0.1667, 0.3733], ["Si", 0.5, 0.5, 0.3733], ["Si", 0.6667, 0.8333, 0.3733], ["Si", 0.5, 1.0, 0.3733], ["Si", 0.6667, 0.3333, 0.3733], ["Si", 0.8333, 0.6667, 0.3733], ["Si", 0.8333, 0.1667, 0.3733], ["C", 0.1667, 0.6667, 0.3597], ["C", 0.3333, 0.0, 0.3597], ["C", 0.1667, 0.1667, 0.3597], ["C", 0.3333, 0.5, 0.3597], ["C", 0.5, 0.8333, 0.3597], ["C", 0.5, 0.3333, 0.3597], ["C", 0.6667, 0.6667, 0.3597], ["C", 0.8333, 0.0, 0.3597], ["C", 0.6667, 0.1667, 0.3597], ["C", 0.8333, 0.5, 0.3597], ["C", 0.0, 0.8333, 0.3597], ["C", 0.0, 0.3333, 0.3597], ["H", 0.1667, 0.6667, 0.3367], ["H", 0.3333, 0.0, 0.3367], ["H", 0.1667, 0.1667, 0.3367], ["H", 0.3333, 0.5, 0.3367], ["H", 0.5, 0.8333, 0.3367], ["H", 0.5, 0.3333, 0.3367], ["H", 0.6667, 0.6667, 0.3367], ["H", 0.8333, 0.0, 0.3367], ["H", 0.6667, 0.1667, 0.3367], ["H", 0.8333, 0.5, 0.3367], ["H", 0.0, 0.8333, 0.3367], ["H", 0.0, 0.3333, 0.3367], ["Si", 0.9998, 0.4989, 0.0009], ["Si", 0.1671, 0.8356, 0.0016], ["Si", 0.9987, 0.9957, 0.9982], ["Si", 0.1684, 0.3358, 0.9998], ["Si", 0.3353, 0.6698, 0.0008], ["Si", 0.3418, 0.1706, 0.9978], ["Si", 0.5008, 0.5025, 0.9987], ["Si", 0.67, 0.8378, 0.0002], ["Si", 0.5002, 0.999, 0.0018], ["Si", 0.6686, 0.3337, 0.002], ["Si", 0.8342, 0.6625, 0.998], ["Si", 0.836, 0.1663, 1.0], ["C", 0.166, 0.6667, 0.0136], ["C", 0.335, 0.0026, 0.014], ["C", 0.171, 0.168, 0.0115], ["C", 0.3345, 0.5017, 0.0133], ["C", 0.5019, 0.8345, 0.0144], ["C", 0.5031, 0.3366, 0.013], ["C", 0.6689, 0.6682, 0.0122], ["C", 0.8357, 0.0016, 0.014], ["C", 0.668, 0.1665, 0.0136], ["C", 0.8342, 0.4983, 0.014], ["C", 0.9992, 0.8304, 0.0133], ["C", 0.0014, 0.3338, 0.0135], ["Si", 0.1661, 0.6663, 0.0544], ["Si", 0.3333, 0.001, 0.0545], ["Si", 0.1678, 0.1667, 0.0532], ["Si", 0.3336, 0.5003, 0.054], ["Si", 0.5004, 0.8335, 0.0546], ["Si", 0.4999, 0.3339, 0.054], ["Si", 0.6673, 0.667, 0.0535], ["Si", 0.8339, 0.0002, 0.0541], ["Si", 0.6669, 0.1661, 0.0545], ["Si", 0.8334, 0.5, 0.0545], ["Si", 0.9993, 0.8326, 0.0539], ["Si", 0.0002, 0.333, 0.0542], ["C", 0.1667, 0.5, 0.0677], ["C", 0.3333, 0.8333, 0.0677], ["C", 0.1667, 1.0, 0.0677], ["C", 0.3333, 0.3333, 0.0677], ["C", 0.5, 0.6667, 0.0677], ["C", 0.5, 0.1667, 0.0677], ["C", 0.6667, 0.5, 0.0677], ["C", 0.8333, 0.8333, 0.0677], ["C", 0.6667, 1.0, 0.0677], ["C", 0.8333, 0.3333, 0.0677], ["C", 0.0, 0.6667, 0.0677], ["C", 0.0, 0.1667, 0.0677], ["Si", 0.1667, 0.5, 0.1085], ["Si", 0.3333, 0.8333, 0.1085], ["Si", 0.1667, 1.0, 0.1085], ["Si", 0.3333, 0.3333, 0.1085], ["Si", 0.5, 0.6667, 0.1085], ["Si", 0.5, 0.1667, 0.1085], ["Si", 0.6667, 0.5, 0.1085], ["Si", 0.8333, 0.8333, 0.1085], ["Si", 0.6667, 1.0, 0.1085], ["Si", 0.8333, 0.3333, 0.1085], ["Si", 0.0, 0.6667, 0.1085], ["Si", 0.0, 0.1667, 0.1085], ["C", 0.1667, 0.6667, 0.122], ["C", 0.3333, 0.0, 0.122], ["C", 0.1667, 0.1667, 0.122], ["C", 0.3333, 0.5, 0.122], ["C", 0.5, 0.8333, 0.122], ["C", 0.5, 0.3333, 0.122], ["C", 0.6667, 0.6667, 0.122], ["C", 0.8333, 0.0, 0.122], ["C", 0.6667, 0.1667, 0.122], ["C", 0.8333, 0.5, 0.122], ["C", 0.0, 0.8333, 0.122], ["C", 0.0, 0.3333, 0.122], ["Si", 0.1667, 0.6667, 0.1627], ["Si", 0.3333, 0.0, 0.1627], ["Si", 0.1667, 0.1667, 0.1627], ["Si", 0.3333, 0.5, 0.1627], ["Si", 0.5, 0.8333, 0.1627], ["Si", 0.5, 0.3333, 0.1627], ["Si", 0.6667, 0.6667, 0.1627], ["Si", 0.8333, 0.0, 0.1627], ["Si", 0.6667, 0.1667, 0.1627], ["Si", 0.8333, 0.5, 0.1627], ["Si", 0.0, 0.8333, 0.1627], ["Si", 0.0, 0.3333, 0.1627], ["C", 1.0, 0.5, 0.1761], ["C", 0.1667, 0.8333, 0.1761], ["C", 0.0, 0.0, 0.1761], ["C", 0.1667, 0.3333, 0.1761], ["C", 0.3333, 0.6667, 0.1761], ["C", 0.3333, 0.1667, 0.1761], ["C", 0.5, 0.5, 0.1761], ["C", 0.6667, 0.8333, 0.1761], ["C", 0.5, 1.0, 0.1761], ["C", 0.6667, 0.3333, 0.1761], ["C", 0.8333, 0.6667, 0.1761], ["C", 0.8333, 0.1667, 0.1761], ["Si", 1.0, 0.5, 0.2169], ["Si", 0.1667, 0.8333, 0.2169], ["Si", 0.0, 0.0, 0.2169], ["Si", 0.1667, 0.3333, 0.2169], ["Si", 0.3333, 0.6667, 0.2169], ["Si", 0.3333, 0.1667, 0.2169], ["Si", 0.5, 0.5, 0.2169], ["Si", 0.6667, 0.8333, 0.2169], ["Si", 0.5, 1.0, 0.2169], ["Si", 0.6667, 0.3333, 0.2169], ["Si", 0.8333, 0.6667, 0.2169], ["Si", 0.8333, 0.1667, 0.2169], ["C", 0.1667, 0.6667, 0.2305], ["C", 0.3333, 0.0, 0.2305], ["C", 0.1667, 0.1667, 0.2305], ["C", 0.3333, 0.5, 0.2305], ["C", 0.5, 0.8333, 0.2305], ["C", 0.5, 0.3333, 0.2305], ["C", 0.6667, 0.6667, 0.2305], ["C", 0.8333, 0.0, 0.2305], ["C", 0.6667, 0.1667, 0.2305], ["C", 0.8333, 0.5, 0.2305], ["C", 0.0, 0.8333, 0.2305], ["C", 0.0, 0.3333, 0.2305], ["H", 0.1667, 0.6667, 0.2536], ["H", 0.3333, 0.0, 0.2536], ["H", 0.1667, 0.1667, 0.2536], ["H", 0.3333, 0.5, 0.2536], ["H", 0.5, 0.8333, 0.2536], ["H", 0.5, 0.3333, 0.2536], ["H", 0.6667, 0.6667, 0.2536], ["H", 0.8333, 0.0, 0.2536], ["H", 0.6667, 0.1667, 0.2536], ["H", 0.8333, 0.5, 0.2536], ["H", 0.0, 0.8333, 0.2536], ["H", 0.0, 0.3333, 0.2536], ["O", 0.0814, 0.3793, 0.7335], ["O", 0.8359, 0.0121, 0.6758], ["O", 0.6722, 0.7486, 0.9139], ["O", 0.4526, 0.9035, 0.716], ["Si", 0.0558, 0.6727, 0.774], ["N", 0.1534, 0.835, 0.6279], ["Mg", 0.3079, 0.1353, 0.851], ["O", 0.3142, 0.6371, 0.8238], ["O", 0.4685, 0.0323, 0.7738], ["O", 0.6635, 0.8459, 0.965], ["O", 0.8776, 0.6271, 0.7781], ["Mg", 0.8893, 0.1904, 0.8438], ["O", 0.6671, 0.3313, 0.6254], ["Si", 0.5636, 0.4691, 0.8469], ["Si", 0.4787, 0.0487, 0.6991], ["O", 0.9863, 0.3275, 0.6785], ["O", 0.9859, 0.8509, 0.673], ["Si", 0.0524, 0.0696, 0.8954], ["Si", 0.4913, 0.5335, 0.7497], ["Mg", 0.3479, 0.34, 0.7955], ["O", 0.1498, 0.1637, 0.6746], ["Mg", 0.1728, 0.3315, 0.6997], ["O", 0.1213, 0.1412, 0.8646], ["O", 0.1567, 0.3245, 0.6258], ["O", 0.8247, 0.6696, 0.6261], ["N", 0.0518, 0.5566, 0.8022], ["O", 0.5925, 0.1638, 0.9179], ["N", 0.3364, 0.3751, 0.7364], ["O", 0.1923, 0.8492, 0.9655], ["Mg", 0.1841, 0.5129, 0.9405], ["Mg", 0.6027, 0.0975, 0.8121], ["O", 0.8858, 0.1262, 0.8034], ["Mg", 0.9944, 0.1813, 0.6529], ["O", 0.5206, 0.8599, 0.8776], ["Mg", 0.8303, 0.4569, 0.8054], ["Mg", 0.3047, 0.8216, 0.6502], ["O", 0.8424, 0.459, 0.916], ["Mg", 0.6412, 0.2169, 0.7525], ["Si", 0.3311, 0.8364, 0.9519], ["O", 0.7004, 0.4985, 0.8276], ["Mg", 0.8033, 0.1469, 0.7026], ["Mg", 0.6784, 0.0158, 0.9435], ["O", 0.7832, 0.9519, 0.845], ["O", 0.6322, 0.6514, 0.6712], ["Mg", 0.294, 0.164, 0.7377], ["O", 0.3336, 0.6679, 0.6266], ["Mg", 0.2629, 0.7215, 0.7182], ["N", 0.3811, 0.6288, 0.7469], ["Mg", 0.3292, 0.3476, 0.9386], ["O", 0.5052, 0.3434, 0.6726], ["Mg", 0.1797, 0.8617, 0.8899], ["O", 0.1634, 0.344, 0.9639], ["Mg", 0.5597, 0.924, 0.754], ["O", 0.5831, 0.4236, 0.8799], ["Si", 0.5218, 0.1689, 0.9485], ["O", 0.5611, 0.6208, 0.8521], ["Mg", 0.9984, 0.9939, 0.6993], ["Si", 0.1544, 0.4842, 0.8136], ["O", 0.3475, 0.0005, 0.6753], ["O", 0.164, 0.1826, 0.9196], ["O", 0.6292, 0.5653, 0.7293], ["Si", 0.8412, 0.4936, 0.9487], ["N", 0.3277, 0.5135, 0.9074], ["Mg", 0.4935, 0.4988, 0.6951], ["O", 0.4993, 0.9949, 0.6263], ["Mg", 0.6681, 0.5052, 0.6494], ["O", 0.8572, 0.8668, 0.7953], ["Mg", 0.9843, 0.4835, 0.7077], ["Mg", 0.5292, 0.7817, 0.8398], ["Si", 0.7806, 0.953, 0.8089], ["O", 0.3214, 0.48, 0.6733], ["O", 0.7853, 0.3828, 0.7295], ["Mg", 0.5105, 0.6752, 0.9437], ["Mg", 0.8369, 0.3446, 0.6503], ["O", 0.3289, 0.1634, 0.6259], ["Mg", 0.6549, 0.3395, 0.6973], ["N", 0.9925, 0.9839, 0.9626], ["O", 0.0889, 0.3797, 0.8427], ["N", 0.4923, 0.9996, 0.9631], ["O", 0.49, 0.4872, 0.6241], ["Mg", 0.4834, 0.6401, 0.6468], ["O", 0.7404, 0.2688, 0.7899], ["Mg", 0.6742, 0.0125, 0.6492], ["Mg", 0.8008, 0.815, 0.6573], ["Mg", 0.1757, 0.9957, 0.6557], ["O", 0.3365, 0.0548, 0.8847], ["O", 0.6748, 0.3254, 0.9645], ["N", 0.8311, 0.6346, 0.9616], ["Mg", 0.7314, 0.6541, 0.7976], ["O", 0.4852, 0.501, 0.9636], ["Si", 0.2329, 0.4481, 0.7521], ["Mg", 0.3208, 0.697, 0.8871], ["O", 0.035, 0.9119, 0.905], ["Mg", 0.7234, 0.8964, 0.8838], ["O", 0.8962, 0.0619, 0.9044], ["O", 0.6614, 0.8375, 0.6267], ["Mg", 0.5093, 0.0402, 0.8788], ["N", 0.0677, 0.6552, 0.7384], ["O", 0.6987, 0.188, 0.8576], ["O", 0.0016, 0.4954, 0.6264], ["Mg", 0.2331, 0.3671, 0.8677], ["O", 0.7444, 0.0998, 0.7426], ["N", 0.3734, 0.1795, 0.9595], ["Mg", 0.8473, 0.809, 0.9383], ["O", 0.2855, 0.1345, 0.783], ["O", 0.083, 0.0359, 0.7367], ["O", 0.3932, 0.343, 0.8386], ["Mg", 0.5401, 0.5761, 0.8935], ["Mg", 0.7059, 0.3342, 0.8872], ["O", 0.1763, 0.7196, 0.8664], ["O", 0.8351, 0.1699, 0.626], ["O", 0.9848, 0.4906, 0.9643], ["Mg", 0.9993, 0.1599, 0.9454], ["Mg", 0.8293, 0.5818, 0.7366], ["O", 0.3864, 0.0366, 0.8251], ["Mg", 0.1907, 0.7439, 0.8266], ["O", 0.8369, 0.1655, 0.9646], ["N", 0.1912, 0.3972, 0.7873], ["N", 0.5255, 0.5369, 0.7849], ["Mg", 0.3265, 0.3209, 0.6497], ["O", 0.1718, 0.6583, 0.6784], ["Si", 0.3251, 0.0064, 0.7914], ["N", 0.1649, 0.8466, 0.7896], ["O", 0.4763, 0.1662, 0.7226], ["N", 0.6008, 0.8827, 0.8001], ["Mg", 0.4388, 0.6692, 0.7895], ["Mg", 0.9938, 0.6802, 0.6557], ["Mg", 0.1725, 0.016, 0.9421], ["Mg", 0.0466, 0.9529, 0.7746], ["O", 0.298, 0.8184, 0.9185], ["N", 0.6367, 0.1431, 0.6793], ["Mg", 0.9008, 0.2423, 0.7691], ["Mg", 0.1647, 0.5048, 0.6526], ["O", 0.8296, 0.4955, 0.6747], ["Mg", 0.4986, 0.1712, 0.6482], ["N", 0.3362, 0.6888, 0.9638]]}, "definitions": "The barrier for holes is the channel's valence edge less the insulator's, and that for electrons is the insulator's conduction edge less the channel's. By our own rule, the glass's valence edge passes over one filled level for every 20 anions, which in oxides usually puts it 0.2 to 0.7 eV under the highest, and with nitrogen can put it further. Its conduction edge passes over up to as many empty levels that are spread over fewer than ten atoms.", "run_times": ["r²SCAN and HSE06 on the channel's crystal (8 atoms): 8 s on 16 vCPUs (Intel Xeon).", "melt, quench and vibrations of the glass with PET-MAD, 6 runs (134 atoms): 1,095 to 1,670 s each on 4 vCPUs (Intel Xeon).", "r²SCAN relaxation of the glass in the DFT code, 6 runs (134 atoms): 159 to 777 s each on 16 vCPUs (AMD EPYC, Intel Xeon).", "levels of the glass in the DFT code, once with HSE06 and twice with dielectric-dependent PBE0, 6 runs (134 atoms): 255 to 763 s each on 16 vCPUs (AMD EPYC, Intel Xeon).", "melt and quench of the insulator on the channel with PET-MAD, 10 runs (304 atoms): 1,289 to 2,109 s each on 16 vCPUs (AMD EPYC).", "r²SCAN relaxation of the stack in the DFT code, 10 runs (400 atoms): 158 to 415 s each on 16 vCPUs (AMD EPYC, Intel Xeon)."]}